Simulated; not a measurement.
{"formula": "C14H12ClNO2", "space_group": "P-1", "property": "spin–orbit splittings at the band edges", "method": {"name": "r²SCAN with spin–orbit coupling", "program": "dft", "known_error": "In our tests on 11 semiconductors with no atom heavier than tellurium, r²SCAN's split-off energies were typically 5% under the measured ones (in Carrier and Wei, arXiv:cond-mat/0403409), while its gaps are usually too narrow, and its spin splittings have had only one test against measurement (Sakano et al., arXiv:1205.3005)."}, "notes": ["The bands, and so the gap, were made self-consistent with spin–orbit coupling, with no atom moved.", "The crystal has an inversion, which with time reversal keeps every level twofold, so no band's spins are split.", "Coordinates of k are in the reciprocal axes of the conventional cell.", "The remaining notes are on the crystal's structure and ground state.", "In a crystal of molecules, the gap in r²SCAN+rVV10 was typically 35 to 45% narrower than by G₀W₀ in our tests."], "structure": {"cell": {"a": 5.476, "b": 7.39, "c": 14.369, "alpha": 81.04, "beta": 79.19, "gamma": 88.2}, "sites": [["C", "2i", 0.0034, 0.4555, 0.2488], ["C", "2i", 0.0551, 0.9632, 0.8474], ["C", "2i", 0.074, 0.0551, 0.7547], ["C", "2i", 0.0796, 0.5345, 0.1538], ["C", "2i", 0.1408, 0.6796, 0.5547], ["C", "2i", 0.1512, 0.4751, 0.316], ["C", "2i", 0.2536, 0.8584, 0.8751], ["C", "2i", 0.2921, 0.0417, 0.6891], ["C", "2i", 0.3026, 0.6313, 0.1242], ["C", "2i", 0.3743, 0.5727, 0.287], ["C", "2i", 0.396, 0.7186, 0.0243], ["C", "2i", 0.4494, 0.6481, 0.1922], ["C", "2i", 0.4716, 0.8447, 0.8081], ["C", "2i", 0.4902, 0.9362, 0.7148], ["H", "2i", 0.0364, 0.4845, 0.8974], ["H", "2i", 0.0795, 0.8625, 0.266], ["H", "2i", 0.0372, 0.7551, 1.0031], ["H", "2i", 0.1168, 0.0311, 0.1016], ["H", "2i", 0.1681, 0.6216, 0.7309], ["H", "2i", 0.1608, 0.7985, 0.5891], ["H", "2i", 0.1482, 0.7224, 0.4785], ["H", "2i", 0.2898, 0.5812, 0.5654], ["H", "2i", 0.3419, 0.0756, 0.3376], ["H", "2i", 0.3789, 0.2751, 0.8302], ["H", "2i", 0.3752, 0.2381, 0.1717], ["H", "2i", 0.4846, 0.5888, 0.3403], ["O", "2i", 0.0963, 0.4045, 0.4098], ["O", "2i", 0.3811, 0.2497, 0.0058], ["N", "2i", 0.2176, 0.7654, 0.9695], ["Cl", "2i", 0.3121, 0.161, 0.5734]], "relaxed_in": "r²SCAN+rVV10", "starting_structure": "a measured one from the Crystallography Open Database"}, "values": {"r²SCAN_gap_without_the_coupling_eV": 3.34, "r²SCAN_gap_with_the_coupling_eV": 3.33, "valence_top_at": "near k = (0.08, −0.17, 0)", "conduction_bottom_at": "zone-boundary point k = (0.5, 0.5, 0)", "valence_spin_splitting_meV": 0, "valence_spin_splitting_coefficient_α_eV_Å": 0, "conduction_spin_splitting_meV": 0, "conduction_spin_splitting_coefficient_α_eV_Å": 0}, "ground_state": {"method": "r²SCAN+rVV10", "program": "dft", "energy_above_hull_meV_per_atom": 234, "magnetic_order": "none"}, "notes_on_the_results": {"notes": ["Without the coupling, neither edge is a threefold level that lies clear of the other bands, so no split-off energy is given.", "The remaining notes are on the crystal's structure and ground state.", "Its volume ends 8% smaller than in the measured structure from which it began. The calculation leaves out thermal and zero-point expansion."]}, "run_times": {"this_property": ["r²SCAN single point, 2 runs (60 atoms): 6 s (24 k-points) and 52 s (80 k-points) on 16 vCPUs.", "r²SCAN single point with band energies, 2 runs (60 atoms, 24 k-points): 15 s (bands at 110 k-points) and 42 s (bands at 44 k-points) on 16 vCPUs.", "r²SCAN+SOC single point with band energies (60 atoms, 24 k-points, with a search for the band edges over many further k-points): 15 s on 16 vCPUs (AMD EPYC).", "Together these used 35 vCPU-minutes."]}}